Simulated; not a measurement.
{"formula": "CsMn4As3", "space_group": "P4/mmm", "property": "effective masses", "method": {"name": "r²SCAN without spin–orbit coupling or phonons, as the bare bands' conductivity masses, averaged over each edge's carriers at 300 K", "program": "The DFT code and BoltzTraP2 26.3.1", "known_error": "We have no test on magnets, whose masses depend strongly on the functional."}, "notes": ["A carrier's mass is the harmonic mean over directions.", "The distance to the next band is the least at one k-point, among the states within 0.1 eV of the edge.", "Spin–orbit coupling splits a degenerate valence top, and can make the holes' density-of-states mass lighter.", "The moments are held in their order, which a real crystal may have lost at 300 K. Another order, even of nearly the same energy, can halve or double a heavy mass.", "The remaining notes are on the crystal's structure and ground state.", "r²SCAN can choose the wrong magnetic order, or give one to a crystal that really has none."], "caution": "Some of these results are doubtful; see the notes after them.", "values": {"electron_mass_mₑ": 1.4, "electron_masses_by_direction_mₑ": {"in the ab plane": 1.1, "along c": 2.6}, "electron_density_of_states_mass_mₑ": 2.0, "effective_density_of_conduction_states_at_300_K_per_cm3": 7.3e+19, "conduction_bottom_at": "Γ", "distance_to_the_next_conduction_band_of_its_spin_eV": 0.03, "hole_mass_mₑ": 0.97, "hole_masses_by_direction_mₑ": {"in the ab plane": 0.65, "along c": 48}, "hole_density_of_states_mass_mₑ": 2.8, "effective_density_of_valence_states_at_300_K_per_cm3": 1.2e+20, "valence_top_at": "Γ", "distance_to_the_next_valence_band_of_its_spin_eV": 0.0}, "structure": {"cell": {"a": 4.233, "c": 10.618}, "sites": [["Cs", "1a", 0, 0, 0], ["Mn", "4i", 0, 0.5, 0.3534], ["As", "1b", 0, 0, 0.5], ["As", "2h", 0.5, 0.5, 0.2247]], "relaxed_in": "r²SCAN", "starting_structure": "a calculated one from the Open Quantum Materials Database"}, "ground_state": {"method": "r²SCAN", "program": "dft", "energy_above_hull_meV_per_atom": 0, "magnetic_order": "antiferromagnetic"}, "notes_on_the_results": {"notes": ["Two bands of one spin meet at the valence top, to within 5 meV.", "The gap of these bands, 0.67 eV, is well under HSE06's, 1.21, so their edges may be other states than the real ones, or have other shapes.", "The remaining notes are on the crystal's structure and ground state.", "Without a U, the gap in r²SCAN of a compound with moments on an open d shell can be several times too narrow."]}, "run_times": {"this_property": ["r²SCAN single point with band energies (8 atoms, 196 k-points, bands at 40 k-points, spin-polarised): 47 s on 4 vCPUs (Intel Xeon).", "r²SCAN single point with band energies, 5 runs (8 atoms, 196 k-points, spin-polarised): from 20 s (bands at 192 k-points) to 80 s (bands at 320 k-points) on 16 vCPUs, summing to 3.0 min.", "BoltzTraP2, band interpolation and Boltzmann transport (8 atoms, 12 bands, 649 irreducible k-points): 22 s on 4 vCPUs (AMD EPYC).", "Together these used 53 vCPU-minutes."]}}